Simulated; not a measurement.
{"formula": "Nb2Ir2In", "space_group": "P4/mbm", "property": "plasma frequency and Fermi velocity", "method": {"name": "r²SCAN", "program": "The DFT code and BoltzTraP2 26.3.1", "known_error": "In our tests on 28 metals, its plasma frequencies missed the measured ones by 13% in the median and were mostly too high, most of all in the magnets Fe and FeSn, at 1.7 and 2.6 times the measured."}, "notes": ["BoltzTraP2 interpolated the bands from 309 irreducible k-points. The sums over the Fermi surface are at 300 K, without spin–orbit coupling. The plasma frequency is Drude's, unscreened. All electrons are taken to have one mean free path λ, which isn't calculated. Correlations that make electrons heavier are left out."], "structure": {"cell": {"a": 7.711, "c": 2.938}, "sites": [["Nb", "4g", 0.1637, 0.6637, 0], ["Ir", "4h", 0.3711, 0.8711, 0.5], ["In", "2b", 0, 0, 0.5]], "relaxed_in": "r²SCAN", "starting_structure": "a calculated one from the Alexandria database"}, "values": {"plasma_frequency_eV": 3.77, "rms_fermi_velocity_1e5_m_per_s": 4.42, "resistivity_times_mean_free_path_1e-16_ohm_m2": 16.2, "lowest_plasma_frequency_eV": 3.63, "highest_plasma_frequency_eV": 4.02, "resistivity_times_mean_free_path_along_best_axis_1e-16_ohm_m2": 13.9, "resistivity_times_mean_free_path_along_worst_axis_1e-16_ohm_m2": 17.6}, "ground_state": {"method": "r²SCAN", "program": "dft", "energy_above_hull_meV_per_atom": 11, "magnetic_order": "none"}, "notes_on_the_results": {"notes": ["The plasma frequency is 3.63 eV in the ab plane and 4.02 along c, with a root mean square of 3.77. On their own k-mesh, these sums have 0.49 states per eV and atom at the Fermi level.", "The resistivity times λ is 17.6 × 10⁻¹⁶ Ω m² in the ab plane and 13.9 along c, with a harmonic mean of 16.2."]}, "run_times": {"this_property": ["r²SCAN single point with band energies (10 atoms, 252 k-points, bands at 54 k-points): 12 s on 4 vCPUs (Intel Xeon).", "r²SCAN single point with band energies, 4 runs (10 atoms, 252 k-points): from 7 s (bands at 130 k-points) to 18 s (bands at 320 k-points) on 16 vCPUs (AMD EPYC), summing to 59 s.", "BoltzTraP2, band interpolation and Boltzmann transport, 3 runs (10 atoms, 7 bands): from 4 s (54 irreducible k-points) to 9 s (309 irreducible k-points) on 4 vCPUs (AMD EPYC), summing to 18 s.", "Together these used 18 vCPU-minutes."]}}